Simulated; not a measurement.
{"material": "amorphous Al₀.₈Zr₀.₂O₁.₆ on 3C-SiC", "family": "amorphous insulators on silicon, germanium and other cubic channels", "design": {"channel": "3C-SiC", "host": "Al", "guest": "Zr", "share": 0.2, "nitrogen": 0}, "what": "one periodic stack of amorphous Al₀.₈Zr₀.₂O₁.₆ and 3C-SiC(001), with two interfaces", "formula": "Al28Zr7C60O76Si70", "method": "A stack is periodic, with two abrupt interfaces on 3C-SiC(001), and has no native oxide, interlayer, hydrogen or fixed charge. Both of the channel's faces end in Si. The insulator has just enough extra anions to take the electrons of the faces' cut bonds. The insulator was melted and quenched between the faces by the learned potential PET-MAD, with every mass set to 25 u, under restraints that keep the channel whole, its back bonds free of anions, the anions apart and the film unpolarised. Then r²SCAN relaxed it for up to about eight steps at one k-point, with the channel's inner planes held, and lined up the two sides by the potentials at their atoms. The insulator's edges are medians over 6 cells of the glass alone, which PET-MAD quenched and r²SCAN relaxed. They are from PBE0 with 1/ε∞ of exact exchange, in one snapshot of PET-MAD's zero-point and 300 K vibrations. The channel's edges are HSE06's at r²SCAN's lattice, with the valence edge raised as spin–orbit coupling raises r²SCAN's. The code is our DFT code, but for the channel's lattice and spin–orbit shift and the glass's ε∞, which are VASP's.", "check_against_measurements": {"summary": "This method failed its check, against internal photoemission from one group on 12 channels and photoemission from seven groups on silicon. Between channels, a change in the insulator's conduction edge over the channel's valence edge was 0.68 eV off (root mean square), where 0.5 was allowed and predicting no change gives 0.70. A change of insulator was 0.69 eV off for electrons, against 0.64, and 0.87 for holes, against 0.92. Without silica, both were about twice as far off as predicting no change. Against internal photoemission, the conduction edges of insulators other than silica lay 0.5 eV too low on silicon, on average, and 0.5 eV too high on germanium. Barriers for holes were 0.7 eV too high on average, and Al₂O₃'s and HfO₂'s on silicon 0.9 to 2.3 eV too high. Nine of the alloy channels weren't compared, SiGe among them. The channel's gap, which the barrier for electrons subtracts, is unchecked, as are the density, the permittivity and the bonds.", "properties": {}}, "caveats": ["The potential feels no long-range field, and it sets where the ions near the interface end up, and so the interface's dipole. Melting eight pairs again in r²SCAN moved their mean barriers by up to 0.7 eV, and the standard errors leave that out.", "A stack has a gap if r²SCAN gives it over 0.3 eV at its one k-point. The others are averaged in, and the mean is unsound if they are the majority.", "By our own rule, a cell is partly crystallised if its cations' strongest Bragg peak is over half a perfect crystal's. Glassy ones have 0.15 to 0.4 of it, and some lie between.", "The hybrid's gaps of these glasses can miss those of real films by about 2 eV either way. Silica's is 9.9 eV against a measured 8.9 (Afanas'ev and Stesmans, 2000)."], "this_stack": {"electron_barrier_ev": 1.441, "hole_barrier_ev": 3.257, "r2scan_gap_at_one_k_point_ev": 2.676}, "mean_of_all_stacks": {"electron_barrier_ev": 2.223, "hole_barrier_ev": 2.474, "percent_with_a_gap": 100.0}, "partly_crystallised": false, "strongest_bragg_peak_of_the_cations": 0.244, "mean_atom_of_the_channel_faces": {"bonds_to_insulator_anions": 2.1, "bonds_to_insulator_cations": 0.1, "bonds_along_the_face": 0.0, "share_with_under_four_bonds": 0.0}, "largest_force_left_ev_angstrom": 0.11, "quench_ps": 13.8, "structure_from_learned_potential": {"lattice_angstrom": [[8.708, 4.354, 0.0], [-4.354, 8.708, 0.0], [0.0, 0.0, 30.074]], "sites_fractional": [["Si", 0.0088, 0.9886, 0.4427], ["Si", 0.2993, 0.1042, 0.4315], ["Si", 0.2306, 0.4078, 0.4365], ["Si", 0.5123, 0.5082, 0.4319], ["Si", 0.39, 0.8184, 0.4419], ["Si", 0.6924, 0.8994, 0.4297], ["Si", 0.5812, 0.1952, 0.4283], ["Si", 0.877, 0.2949, 0.4395], ["Si", 0.7991, 0.5988, 0.4323], ["Si", 0.0862, 0.6909, 0.4306], ["C", 0.2534, 0.2569, 0.3979], ["C", 0.3461, 0.9504, 0.3982], ["C", 0.4489, 0.6608, 0.4007], ["C", 0.5501, 0.3534, 0.396], ["C", 0.6431, 0.0476, 0.3949], ["C", 0.7488, 0.7489, 0.397], ["C", 0.8499, 0.4445, 0.3996], ["C", 0.949, 0.148, 0.4043], ["C", 0.0454, 0.8495, 0.399], ["C", 0.151, 0.5438, 0.3987], ["Si", 0.0984, 0.2016, 0.3644], ["Si", 0.1971, 0.8993, 0.3623], ["Si", 0.3016, 0.6027, 0.3629], ["Si", 0.3996, 0.3022, 0.3606], ["Si", 0.4943, 0.9968, 0.3605], ["Si", 0.5963, 0.7016, 0.362], ["Si", 0.7012, 0.3991, 0.3612], ["Si", 0.8012, 0.1, 0.3629], ["Si", 0.899, 0.8012, 0.3615], ["Si", 0.001, 0.4949, 0.3625], ["C", 0.15, 0.05, 0.3258], ["C", 0.45, 0.15, 0.3258], ["C", 0.35, 0.45, 0.3258], ["C", 0.65, 0.55, 0.3258], ["C", 0.55, 0.85, 0.3258], ["C", 0.85, 0.95, 0.3258], ["C", 0.75, 0.25, 0.3258], ["C", 0.05, 0.35, 0.3258], ["C", 0.95, 0.65, 0.3258], ["C", 0.25, 0.75, 0.3258], ["Si", 0.0, 0.0, 0.2896], ["Si", 0.3, 0.1, 0.2896], ["Si", 0.2, 0.4, 0.2896], ["Si", 0.5, 0.5, 0.2896], ["Si", 0.4, 0.8, 0.2896], ["Si", 0.7, 0.9, 0.2896], ["Si", 0.6, 0.2, 0.2896], ["Si", 0.9, 0.3, 0.2896], ["Si", 0.8, 0.6, 0.2896], ["Si", 0.1, 0.7, 0.2896], ["C", 0.25, 0.25, 0.2534], ["C", 0.35, 0.95, 0.2534], ["C", 0.45, 0.65, 0.2534], ["C", 0.55, 0.35, 0.2534], ["C", 0.65, 0.05, 0.2534], ["C", 0.75, 0.75, 0.2534], ["C", 0.85, 0.45, 0.2534], ["C", 0.95, 0.15, 0.2534], ["C", 0.05, 0.85, 0.2534], ["C", 0.15, 0.55, 0.2534], ["Si", 0.1, 0.2, 0.2172], ["Si", 0.2, 0.9, 0.2172], ["Si", 0.3, 0.6, 0.2172], ["Si", 0.4, 0.3, 0.2172], ["Si", 0.5, 1.0, 0.2172], ["Si", 0.6, 0.7, 0.2172], ["Si", 0.7, 0.4, 0.2172], ["Si", 0.8, 0.1, 0.2172], ["Si", 0.9, 0.8, 0.2172], ["Si", 1.0, 0.5, 0.2172], ["C", 0.15, 0.05, 0.181], ["C", 0.45, 0.15, 0.181], ["C", 0.35, 0.45, 0.181], ["C", 0.65, 0.55, 0.181], ["C", 0.55, 0.85, 0.181], ["C", 0.85, 0.95, 0.181], ["C", 0.75, 0.25, 0.181], ["C", 0.05, 0.35, 0.181], ["C", 0.95, 0.65, 0.181], ["C", 0.25, 0.75, 0.181], ["Si", 0.0, 0.0, 0.1448], ["Si", 0.3, 0.1, 0.1448], ["Si", 0.2, 0.4, 0.1448], ["Si", 0.5, 0.5, 0.1448], ["Si", 0.4, 0.8, 0.1448], ["Si", 0.7, 0.9, 0.1448], ["Si", 0.6, 0.2, 0.1448], ["Si", 0.9, 0.3, 0.1448], ["Si", 0.8, 0.6, 0.1448], ["Si", 0.1, 0.7, 0.1448], ["C", 0.25, 0.25, 0.1086], ["C", 0.35, 0.95, 0.1086], ["C", 0.45, 0.65, 0.1086], ["C", 0.55, 0.35, 0.1086], ["C", 0.65, 0.05, 0.1086], ["C", 0.75, 0.75, 0.1086], ["C", 0.85, 0.45, 0.1086], ["C", 0.95, 0.15, 0.1086], ["C", 0.05, 0.85, 0.1086], ["C", 0.15, 0.55, 0.1086], ["Si", 0.0973, 0.2013, 0.0733], ["Si", 0.1965, 0.9004, 0.0708], ["Si", 0.3035, 0.6001, 0.0712], ["Si", 0.4024, 0.2983, 0.0742], ["Si", 0.4998, 0.9974, 0.073], ["Si", 0.5955, 0.6978, 0.0704], ["Si", 0.6973, 0.401, 0.0723], ["Si", 0.8006, 0.1003, 0.0734], ["Si", 0.9024, 0.8036, 0.0712], ["Si", 0.0005, 0.5039, 0.0728], ["C", 0.1412, 0.0541, 0.0354], ["C", 0.4514, 0.1494, 0.0391], ["C", 0.355, 0.4432, 0.0376], ["C", 0.6427, 0.5465, 0.0327], ["C", 0.5467, 0.8495, 0.0345], ["C", 0.8498, 0.9545, 0.036], ["C", 0.7512, 0.2502, 0.0385], ["C", 0.0494, 0.3542, 0.0381], ["C", 0.9529, 0.6534, 0.0333], ["C", 0.2514, 0.7506, 0.0329], ["Si", 0.9831, 0.0303, 0.9969], ["Si", 0.2964, 0.1122, 0.0046], ["Si", 0.2056, 0.3881, 0.0047], ["Si", 0.4986, 0.4605, 0.9947], ["Si", 0.3934, 0.8293, 0.9953], ["Si", 0.7017, 0.8967, 0.001], ["Si", 0.6068, 0.1831, 0.0038], ["Si", 0.8948, 0.316, 0.0032], ["Si", 0.7961, 0.6034, 0.0002], ["Si", 0.1094, 0.6814, 0.9963], ["O", 0.3512, 0.9087, 0.4926], ["Zr", 0.7529, 0.4723, 0.6208], ["O", 0.5596, 0.8553, 0.4605], ["Al", 0.7383, 0.7776, 0.5893], ["O", 0.0883, 0.4585, 0.5993], ["Al", 0.8547, 0.924, 0.5217], ["O", 0.7736, 0.389, 0.7668], ["O", 0.4445, 0.1501, 0.4566], ["O", 0.8495, 0.4579, 0.9755], ["O", 0.3073, 0.1501, 0.7289], ["O", 0.8282, 0.6169, 0.5813], ["O", 0.9052, 0.8641, 0.58], ["Zr", 0.0489, 0.6971, 0.5912], ["O", 0.5394, 0.9207, 0.8658], ["O", 0.1574, 0.0695, 0.4575], ["O", 0.0068, 0.0263, 0.8627], ["Al", 0.1187, 0.0826, 0.8186], ["Al", 0.2158, 0.8505, 0.6712], ["O", 0.2822, 0.0019, 0.8116], ["O", 0.7476, 0.3044, 0.5798], ["O", 0.1318, 0.7381, 0.9457], ["O", 0.7534, 0.7401, 0.6584], ["O", 0.9832, 0.938, 0.9538], ["O", 0.7492, 0.7505, 0.9752], ["O", 0.3379, 0.4369, 0.5599], ["O", 0.7037, 0.1856, 0.7162], ["O", 0.7222, 0.4635, 0.6884], ["O", 0.9025, 0.3204, 0.6484], ["Al", 0.297, 0.6207, 0.9336], ["O", 0.9998, 0.4052, 0.7223], ["O", 0.1157, 0.2347, 0.7904], ["O", 0.5744, 0.2951, 0.5195], ["O", 0.7223, 0.2272, 0.4563], ["O", 0.9867, 0.598, 0.6579], ["Al", 0.2074, 0.0515, 0.5854], ["O", 0.9435, 0.6451, 0.4582], ["O", 0.3464, 0.9806, 0.9775], ["O", 0.3051, 0.7122, 0.7983], ["Zr", 0.1553, 0.3459, 0.5468], ["O", 0.2376, 0.7119, 0.6326], ["Al", 0.7501, 0.2592, 0.5173], ["Zr", 0.4798, 0.2865, 0.5737], ["O", 0.4835, 0.653, 0.6996], ["O", 0.2498, 0.2505, 0.9767], ["O", 0.1734, 0.8893, 0.5671], ["O", 0.3057, 0.8565, 0.7219], ["Zr", 0.3887, 0.6229, 0.5871], ["O", 0.273, 0.999, 0.6399], ["Al", 0.9276, 0.4969, 0.7687], ["Zr", 0.3568, 0.8493, 0.8605], ["Al", 0.9059, 0.7204, 0.6903], ["O", 0.5401, 0.942, 0.676], ["O", 0.2419, 0.9496, 0.8982], ["Zr", 0.8712, 0.1454, 0.6014], ["O", 0.7664, 0.8712, 0.815], ["O", 0.6567, 0.5504, 0.4591], ["O", 0.6535, 0.0425, 0.9763], ["Al", 0.5756, 0.765, 0.665], ["O", 0.5465, 0.4737, 0.6081], ["O", 0.7773, 0.0303, 0.643], ["O", 0.6075, 0.151, 0.8044], ["O", 0.4992, 0.3661, 0.7345], ["Al", 0.0625, 0.4298, 0.6588], ["O", 0.7899, 0.9102, 0.7276], ["O", 0.0673, 0.1682, 0.5868], ["O", 0.044, 0.7708, 0.857], ["O", 0.023, 0.955, 0.7811], ["O", 0.5669, 0.317, 0.9752], ["Al", 0.4526, 0.0312, 0.6318], ["O", 0.1661, 0.5252, 0.975], ["Al", 0.5079, 0.8865, 0.5281], ["O", 0.6005, 0.6523, 0.7688], ["O", 0.1507, 0.3686, 0.4814], ["Al", 0.7373, 0.7725, 0.7671], ["Al", 0.5946, 0.5219, 0.7254], ["O", 0.9013, 0.3341, 0.493], ["Al", 0.1606, 0.6428, 0.8315], ["O", 0.4357, 0.7172, 0.5355], ["Al", 0.4246, 0.7408, 0.7548], ["Al", 0.3836, 0.2771, 0.6945], ["Al", 0.9662, 0.9803, 0.7277], ["Al", 0.6944, 0.0236, 0.6928], ["O", 0.2255, 0.7367, 0.4587], ["O", 0.1504, 0.6511, 0.5389], ["O", 0.5554, 0.7497, 0.6087], ["Al", 0.0792, 0.8859, 0.9079], ["O", 0.9421, 0.182, 0.9754], ["O", 0.8706, 0.6635, 0.7462], ["O", 0.0476, 0.5345, 0.8068], ["O", 0.4118, 0.7558, 0.9482], ["O", 0.2784, 0.6395, 0.8766], ["O", 0.024, 0.9009, 0.4945], ["Al", 0.941, 0.893, 0.8299], ["Al", 0.6358, 0.2684, 0.7647], ["O", 0.035, 0.858, 0.6883], ["O", 0.2159, 0.3497, 0.6847], ["Al", 0.1277, 0.2546, 0.7337], ["O", 0.9834, 0.151, 0.7122], ["O", 0.821, 0.9511, 0.4606], ["Al", 0.845, 0.3062, 0.7068], ["O", 0.6889, 0.8507, 0.537], ["O", 0.4232, 0.5034, 0.9501], ["O", 0.8201, 0.0984, 0.5371], ["O", 0.5127, 0.9071, 0.7709], ["Al", 0.3503, 0.9994, 0.7578], ["O", 0.3768, 0.4596, 0.4592], ["Al", 0.1921, 0.8234, 0.5127], ["O", 0.4914, 0.0182, 0.5752], ["O", 0.4655, 0.209, 0.6461], ["O", 0.295, 0.1877, 0.5579], ["Al", 0.6114, 0.9815, 0.8184]]}, "structure_after_r2scan": {"lattice_angstrom": [[8.708, 4.354, 0.0], [-4.354, 8.708, 0.0], [0.0, 0.0, 30.074]], "sites_fractional": [["Si", 0.0116, 0.9867, 0.4419], ["Si", 0.3016, 0.1042, 0.431], ["Si", 0.2322, 0.4064, 0.4367], ["Si", 0.514, 0.5075, 0.4317], ["Si", 0.3941, 0.8177, 0.4418], ["Si", 0.6977, 0.9003, 0.4296], ["Si", 0.5837, 0.1951, 0.4284], ["Si", 0.8797, 0.2943, 0.4381], ["Si", 0.8007, 0.598, 0.432], ["Si", 0.0881, 0.6907, 0.4303], ["C", 0.2543, 0.2566, 0.3979], ["C", 0.3485, 0.95, 0.3983], ["C", 0.4509, 0.6607, 0.4009], ["C", 0.5515, 0.3528, 0.3961], ["C", 0.6453, 0.0475, 0.3952], ["C", 0.7507, 0.7491, 0.397], ["C", 0.8507, 0.4444, 0.3991], ["C", 0.951, 0.1474, 0.4038], ["C", 0.0474, 0.8485, 0.3986], ["C", 0.1519, 0.5426, 0.3991], ["Si", 0.0992, 0.2015, 0.3642], ["Si", 0.1987, 0.8993, 0.3624], ["Si", 0.3023, 0.6023, 0.3632], ["Si", 0.4004, 0.3024, 0.3607], ["Si", 0.4962, 0.9971, 0.3606], ["Si", 0.5978, 0.7021, 0.3621], ["Si", 0.7018, 0.399, 0.3611], ["Si", 0.8021, 0.1004, 0.3627], ["Si", 0.9003, 0.8011, 0.3614], ["Si", 0.0017, 0.4952, 0.3624], ["C", 0.15, 0.05, 0.3258], ["C", 0.45, 0.15, 0.3258], ["C", 0.35, 0.45, 0.3258], ["C", 0.65, 0.55, 0.3258], ["C", 0.55, 0.85, 0.3258], ["C", 0.85, 0.95, 0.3258], ["C", 0.75, 0.25, 0.3258], ["C", 0.05, 0.35, 0.3258], ["C", 0.95, 0.65, 0.3258], ["C", 0.25, 0.75, 0.3258], ["Si", 0.0, 0.0, 0.2896], ["Si", 0.3, 0.1, 0.2896], ["Si", 0.2, 0.4, 0.2896], ["Si", 0.5, 0.5, 0.2896], ["Si", 0.4, 0.8, 0.2896], ["Si", 0.7, 0.9, 0.2896], ["Si", 0.6, 0.2, 0.2896], ["Si", 0.9, 0.3, 0.2896], ["Si", 0.8, 0.6, 0.2896], ["Si", 0.1, 0.7, 0.2896], ["C", 0.25, 0.25, 0.2534], ["C", 0.35, 0.95, 0.2534], ["C", 0.45, 0.65, 0.2534], ["C", 0.55, 0.35, 0.2534], ["C", 0.65, 0.05, 0.2534], ["C", 0.75, 0.75, 0.2534], ["C", 0.85, 0.45, 0.2534], ["C", 0.95, 0.15, 0.2534], ["C", 0.05, 0.85, 0.2534], ["C", 0.15, 0.55, 0.2534], ["Si", 0.1, 0.2, 0.2172], ["Si", 0.2, 0.9, 0.2172], ["Si", 0.3, 0.6, 0.2172], ["Si", 0.4, 0.3, 0.2172], ["Si", 0.5, 1.0, 0.2172], ["Si", 0.6, 0.7, 0.2172], ["Si", 0.7, 0.4, 0.2172], ["Si", 0.8, 0.1, 0.2172], ["Si", 0.9, 0.8, 0.2172], ["Si", 1.0, 0.5, 0.2172], ["C", 0.15, 0.05, 0.181], ["C", 0.45, 0.15, 0.181], ["C", 0.35, 0.45, 0.181], ["C", 0.65, 0.55, 0.181], ["C", 0.55, 0.85, 0.181], ["C", 0.85, 0.95, 0.181], ["C", 0.75, 0.25, 0.181], ["C", 0.05, 0.35, 0.181], ["C", 0.95, 0.65, 0.181], ["C", 0.25, 0.75, 0.181], ["Si", 0.0, 0.0, 0.1448], ["Si", 0.3, 0.1, 0.1448], ["Si", 0.2, 0.4, 0.1448], ["Si", 0.5, 0.5, 0.1448], ["Si", 0.4, 0.8, 0.1448], ["Si", 0.7, 0.9, 0.1448], ["Si", 0.6, 0.2, 0.1448], ["Si", 0.9, 0.3, 0.1448], ["Si", 0.8, 0.6, 0.1448], ["Si", 0.1, 0.7, 0.1448], ["C", 0.25, 0.25, 0.1086], ["C", 0.35, 0.95, 0.1086], ["C", 0.45, 0.65, 0.1086], ["C", 0.55, 0.35, 0.1086], ["C", 0.65, 0.05, 0.1086], ["C", 0.75, 0.75, 0.1086], ["C", 0.85, 0.45, 0.1086], ["C", 0.95, 0.15, 0.1086], ["C", 0.05, 0.85, 0.1086], ["C", 0.15, 0.55, 0.1086], ["Si", 0.0971, 0.2011, 0.0732], ["Si", 0.197, 0.9005, 0.0707], ["Si", 0.3035, 0.5997, 0.0712], ["Si", 0.4025, 0.2981, 0.0742], ["Si", 0.4997, 0.9975, 0.0728], ["Si", 0.596, 0.6978, 0.0704], ["Si", 0.6975, 0.4003, 0.0722], ["Si", 0.8009, 0.1001, 0.0731], ["Si", 0.9026, 0.8034, 0.071], ["Si", 0.0009, 0.5035, 0.0726], ["C", 0.1416, 0.0542, 0.0355], ["C", 0.4515, 0.1494, 0.039], ["C", 0.3551, 0.4432, 0.0378], ["C", 0.6435, 0.5463, 0.0331], ["C", 0.5469, 0.8492, 0.0342], ["C", 0.8507, 0.9541, 0.0355], ["C", 0.7512, 0.2498, 0.0384], ["C", 0.0491, 0.3539, 0.038], ["C", 0.9535, 0.6533, 0.0332], ["C", 0.2521, 0.7502, 0.0324], ["Si", 0.9849, 0.0302, 0.9968], ["Si", 0.2965, 0.1124, 0.0049], ["Si", 0.2057, 0.3876, 0.0051], ["Si", 0.5007, 0.4613, 0.9959], ["Si", 0.3946, 0.8299, 0.995], ["Si", 0.7019, 0.8969, 0.001], ["Si", 0.6066, 0.1834, 0.0038], ["Si", 0.8948, 0.3153, 0.0032], ["Si", 0.7963, 0.6027, 0.0004], ["Si", 0.1095, 0.6818, 0.9964], ["O", 0.3584, 0.9009, 0.4937], ["Zr", 0.7698, 0.4689, 0.6206], ["O", 0.5658, 0.8569, 0.4611], ["Al", 0.7528, 0.7732, 0.5894], ["O", 0.1032, 0.4538, 0.5998], ["Al", 0.8657, 0.9214, 0.5218], ["O", 0.7948, 0.38, 0.7664], ["O", 0.4465, 0.1494, 0.4564], ["O", 0.8493, 0.4575, 0.9757], ["O", 0.3271, 0.1408, 0.7285], ["O", 0.8449, 0.6135, 0.5813], ["O", 0.9189, 0.8604, 0.5804], ["Zr", 0.0634, 0.6931, 0.5919], ["O", 0.5557, 0.9101, 0.8657], ["O", 0.1604, 0.0667, 0.4572], ["O", 0.0207, 0.0236, 0.8619], ["Al", 0.1397, 0.0775, 0.8194], ["Al", 0.2347, 0.8436, 0.6715], ["O", 0.3021, 0.9954, 0.8122], ["O", 0.7712, 0.3054, 0.5784], ["O", 0.1346, 0.7368, 0.9453], ["O", 0.7699, 0.7326, 0.6581], ["O", 0.9912, 0.9399, 0.9531], ["O", 0.7494, 0.7498, 0.9755], ["O", 0.352, 0.4312, 0.5608], ["O", 0.7226, 0.1779, 0.7165], ["O", 0.7385, 0.4568, 0.6881], ["O", 0.9181, 0.3156, 0.6483], ["Al", 0.2988, 0.6202, 0.9351], ["O", 0.0179, 0.3998, 0.7217], ["O", 0.1339, 0.2271, 0.7898], ["O", 0.5862, 0.2845, 0.5213], ["O", 0.7256, 0.2267, 0.4561], ["O", 0.005, 0.595, 0.6583], ["Al", 0.2238, 0.0459, 0.5859], ["O", 0.945, 0.6448, 0.4578], ["O", 0.3448, 0.9807, 0.9775], ["O", 0.3256, 0.7073, 0.8], ["Zr", 0.1702, 0.3407, 0.5475], ["O", 0.2549, 0.7067, 0.6325], ["Al", 0.7628, 0.2562, 0.517], ["Zr", 0.4929, 0.2808, 0.5752], ["O", 0.4995, 0.6451, 0.7], ["O", 0.2504, 0.2506, 0.9768], ["O", 0.1844, 0.8853, 0.5673], ["O", 0.3228, 0.8477, 0.7226], ["Zr", 0.4043, 0.6187, 0.5859], ["O", 0.2912, 0.9916, 0.6398], ["Al", 0.947, 0.4898, 0.7686], ["Zr", 0.3723, 0.8399, 0.8644], ["Al", 0.9222, 0.7176, 0.6905], ["O", 0.5576, 0.9338, 0.676], ["O", 0.2519, 0.9498, 0.8971], ["Zr", 0.8865, 0.1423, 0.601], ["O", 0.7835, 0.8666, 0.8141], ["O", 0.6587, 0.5496, 0.4587], ["O", 0.6532, 0.0426, 0.9762], ["Al", 0.5916, 0.7564, 0.6653], ["O", 0.5633, 0.4685, 0.6081], ["O", 0.7873, 0.0281, 0.6417], ["O", 0.6273, 0.1432, 0.8047], ["O", 0.5184, 0.358, 0.7346], ["Al", 0.0791, 0.4252, 0.6592], ["O", 0.811, 0.9011, 0.7261], ["O", 0.0831, 0.1618, 0.5873], ["O", 0.0584, 0.7676, 0.8564], ["O", 0.0426, 0.9497, 0.7807], ["O", 0.5661, 0.3175, 0.9754], ["Al", 0.4711, 0.0219, 0.6316], ["O", 0.1677, 0.5249, 0.975], ["Al", 0.521, 0.8795, 0.5269], ["O", 0.6201, 0.645, 0.7687], ["O", 0.1582, 0.3639, 0.4826], ["Al", 0.7558, 0.7655, 0.7669], ["Al", 0.6114, 0.5147, 0.7253], ["O", 0.9079, 0.3338, 0.4909], ["Al", 0.1765, 0.6398, 0.8316], ["O", 0.4568, 0.7076, 0.5344], ["Al", 0.4432, 0.7339, 0.7559], ["Al", 0.4021, 0.269, 0.6948], ["Al", 0.9864, 0.9749, 0.7273], ["Al", 0.7117, 0.0164, 0.6927], ["O", 0.2277, 0.7357, 0.4585], ["O", 0.168, 0.6474, 0.5401], ["O", 0.5708, 0.7447, 0.6089], ["Al", 0.0892, 0.8867, 0.9081], ["O", 0.9416, 0.1814, 0.9753], ["O", 0.8891, 0.6565, 0.746], ["O", 0.0673, 0.5291, 0.8064], ["O", 0.4123, 0.7611, 0.9465], ["O", 0.2875, 0.6326, 0.8778], ["O", 0.0311, 0.8972, 0.4944], ["Al", 0.9576, 0.8903, 0.8291], ["Al", 0.6554, 0.2607, 0.7653], ["O", 0.0537, 0.8531, 0.6877], ["O", 0.2342, 0.342, 0.6845], ["Al", 0.1454, 0.2477, 0.7333], ["O", 0.0026, 0.1448, 0.7114], ["O", 0.8281, 0.9511, 0.4604], ["Al", 0.8616, 0.3012, 0.7068], ["O", 0.7027, 0.8452, 0.5368], ["O", 0.4294, 0.5103, 0.9513], ["O", 0.8334, 0.0959, 0.5368], ["O", 0.532, 0.9009, 0.7701], ["Al", 0.3677, 0.9911, 0.7584], ["O", 0.3788, 0.4593, 0.4589], ["Al", 0.1981, 0.821, 0.5125], ["O", 0.5042, 0.0091, 0.5747], ["O", 0.4838, 0.2004, 0.646], ["O", 0.3097, 0.1827, 0.5584], ["Al", 0.6269, 0.974, 0.8187]]}, "definitions": "The barrier for holes is the channel's valence edge less the insulator's, and that for electrons is the insulator's conduction edge less the channel's. By our own rule, the glass's valence edge passes over one filled level for every 20 anions, which in oxides usually puts it 0.2 to 0.7 eV under the highest, and with nitrogen can put it further. Its conduction edge passes over up to as many empty levels that are spread over fewer than ten atoms.", "run_times": ["r²SCAN and HSE06 on the channel's crystal in our DFT code (8 atoms): 9 s on 16 vCPUs (AMD EPYC).", "melt, quench and vibrations of the glass with PET-MAD, 6 runs (117 atoms): 1,742 to 2,036 s each on 4 vCPUs (AMD EPYC).", "r²SCAN relaxation of the glass in our DFT code, 6 runs (117 atoms): 76 to 155 s each on 16 vCPUs (AMD EPYC).", "levels of the glass in our DFT code, once with HSE06 and twice with dielectric-dependent PBE0, 6 runs (117 atoms): 183 to 351 s each on 16 vCPUs (AMD EPYC, Intel Xeon).", "melt and quench of the insulator on the channel with PET-MAD, 10 runs (241 atoms): 637 to 1,521 s each on 16 vCPUs (AMD EPYC, Intel Xeon).", "r²SCAN relaxation of the stack in our DFT code, 10 runs (241 atoms): 61 to 133 s each on 16 vCPUs (AMD EPYC, Intel Xeon)."]}